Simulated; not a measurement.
{"material": "amorphous Ge₃₆As₂₀Se₂₅Te₁₉", "family": "selector and phase-change alloys", "design": {"base": "Ge", "second": "As", "second_percent": 20, "third": "Se", "third_percent": 25, "fourth": "Te", "fourth_percent": 19}, "nominal_atomic_percent": {"As": 20.0, "Ge": 36.0, "Se": 25.0, "Te": 19.0}, "method": "One cell of this glass, which learned potentials quenched from the melt and DFT then relaxed. One cell's values scatter about the glass's. The melts were cooled under a load, which was chosen to bring six trial glasses near their measured densities. So fast a quench leaves more disorder than a real glass has, and the composition may really crystallise or unmix. VASP then calculated the cells in r²SCAN+rVV10 at one k-point, without spin. A cell counts as relaxed if no force is over 0.15 eV/Å. A learned potential proposes how the ions follow a strain or a field, and directions in which it slides are pinned. That can leave one cell's modulus a fifth too high. The moduli are Voigt's averages, an upper bound. Neighbours are counted within 0.4 Å of the sum of their covalent radii but not across four-membered rings, and their means are over the atoms. The mean bond length averages each kind of bond's median. The formation energy is from the elements' crystals and molecules, whose runs had their own cutoff and k-meshes, with no correction. The electrons' responses are plain r²SCAN's. The spectrum is of independent electrons on a finer mesh, with the empty bands raised by HSE06's shift. Tauc's line is fitted where α is 100,000 to 400,000 per cm. The index is at 1550 nm, from that spectrum alone. The index leaves out the defects' absorption, below the Tauc gap or under 0.25 eV in r²SCAN. A nearly gapless cell's index can be a fifth from the others'.", "check_against_measurements": {"summary": "Against measurements on chalcogenide films and glasses, this method's mean error, and its root-mean-square error in a change, were: density 3% low and 4% (32 cases, and 1 with no value); Young's modulus 14% low and 20% (32 cases); index 7% high and 11% (18 cases); dielectric constant κ 4% high and 24% (8 cases, and 2 with no value); Tauc gap 22% low and 29% (27 cases). Over amorphous materials of all sorts, they were 1% high and 2% for 50 bond lengths, and 1% high and 13% for 53 coordination numbers. Between like materials the Tauc gap did no better than predicting no change. There were too few cases to judge dielectric constant κ. No formation energy or thermal conductivity was compared.", "properties": {"density": {"bar": "met", "least_change_taken_as_resolved": "10%"}, "Young's modulus": {"bar": "missed, with an error in a change of 20%, against a bar of 13% and 44% for predicting no change", "least_change_taken_as_resolved": "22%"}, "refractive index": {"bar": "missed, with an error in a change of 11%, against a bar of 3.5% and 22% for predicting no change", "least_change_taken_as_resolved": "13%"}, "mean bond length": {"bar": "missed, with an error in a change of 2.7% among films, against a bar of 2% and 22% for predicting no change", "least_change_taken_as_resolved": "4%"}, "mean coordination number": {"bar": "missed, with an error in a change of 13% (15% among films), against a bar of 10% and 69% for predicting no change", "least_change_taken_as_resolved": "17%"}}, "failed": {"Tauc gap, between like materials": "an error in a change of 29%, against a bar of 9% and 24% for predicting no change"}}, "atoms_in_the_cell": {"As": 20, "Ge": 36, "Se": 25, "Te": 19}, "density_g_per_cm3": 4.919, "youngs_modulus_gpa": 26.682, "mean_coordination": 2.88, "mean_bond_length_angstrom": 2.514, "formation_energy_ev_per_atom": -0.012, "static_dielectric_constant": 18.081, "refractive_index": 3.848, "tauc_gap_ev": 0.684, "bulk_modulus_gpa": 19.76, "shear_modulus_gpa": 10.464, "electronic_dielectric_constant": 12.01, "hse06_gap_between_levels_at_gamma_ev": 0.791, "failures": [], "structure_from_the_learned_potential": {"cubic_cell_side_angstrom": 14.147, "positions_angstrom": {"As": [[6.024, 4.968, 11.851], [2.786, 12.735, 4.262], [0.902, 9.76, 11.331], [2.843, 7.173, 1.994], [4.783, 3.98, 4.079], [12.144, 5.709, 0.938], [6.153, 1.911, 8.739], [1.355, 8.362, 7.822], [11.452, 0.23, 4.018], [13.374, 13.789, 7.186], [3.068, 2.148, 3.851], [1.706, 10.811, 7.461], [5.367, 3.731, 1.707], [4.545, 0.355, 4.652], [2.973, 10.168, 12.689], [13.206, 8.363, 8.721], [2.507, 8.54, 10.015], [3.187, 3.144, 0.707], [4.849, 13.268, 11.731], [1.012, 0.02, 3.105]], "Ge": [[0.528, 8.022, 2.567], [7.061, 7.724, 8.785], [5.762, 10.851, 5.177], [1.994, 5.294, 0.655], [10.018, 10.757, 13.809], [13.655, 0.746, 4.963], [5.96, 13.779, 9.666], [12.089, 4.906, 9.383], [11.395, 12.862, 6.011], [1.984, 2.63, 5.992], [11.618, 12.591, 0.234], [0.891, 10.858, 1.471], [10.029, 6.774, 5.914], [8.015, 11.383, 11.583], [12.255, 1.619, 1.404], [11.803, 10.428, 8.11], [10.268, 8.719, 2.706], [11.775, 4.63, 12.878], [4.398, 3.28, 12.73], [3.567, 7.251, 11.947], [4.208, 12.051, 2.27], [4.404, 11.029, 10.891], [2.414, 14.064, 11.478], [3.759, 2.4, 8.85], [6.797, 2.856, 10.897], [8.298, 10.727, 5.471], [10.13, 1.892, 5.217], [8.21, 6.004, 0.971], [9.578, 4.905, 9.456], [10.983, 3.736, 1.954], [12.177, 1.321, 8.459], [2.748, 11.979, 0.25], [13.556, 0.365, 11.414], [3.98, 10.756, 8.448], [8.051, 4.116, 4.14], [9.194, 4.758, 12.734]], "Se": [[6.437, 9.7, 10.901], [14.067, 8.967, 0.431], [10.352, 8.513, 0.337], [6.212, 1.685, 12.899], [9.189, 2.895, 10.822], [13.903, 3.077, 5.347], [10.75, 4.133, 4.389], [12.408, 10.745, 5.746], [5.71, 5.989, 1.012], [1.45, 9.992, 3.636], [2.258, 0.099, 13.952], [5.416, 12.604, 7.665], [8.55, 3.594, 1.644], [11.443, 0.015, 10.266], [7.783, 11.596, 13.941], [2.756, 2.47, 11.097], [14.115, 4.664, 1.86], [1.628, 5.838, 12.535], [13.557, 3.039, 9.357], [12.763, 6.135, 11.276], [13.346, 12.458, 12.802], [10.2, 10.494, 11.446], [10.151, 2.191, 7.582], [7.831, 1.745, 4.815], [8.207, 13.394, 10.353]], "Te": [[2.245, 0.615, 7.682], [8.931, 12.854, 6.829], [12.346, 7.579, 3.878], [4.868, 5.956, 9.771], [9.612, 11.169, 3.202], [12.628, 6.28, 7.245], [5.431, 9.806, 2.738], [13.347, 2.509, 13.189], [13.052, 12.245, 2.511], [5.028, 8.828, 6.953], [3.044, 4.492, 7.46], [5.869, 14.06, 2.412], [9.069, 6.893, 11.029], [8.082, 5.262, 7.311], [9.383, 9.047, 7.282], [10.073, 0.451, 0.37], [8.248, 7.29, 3.504], [0.377, 11.657, 9.561], [3.319, 6.123, 4.342]]}}, "structure_relaxed_by_dft": {"cubic_cell_side_angstrom": 14.216, "positions_angstrom": {"As": [[6.109, 5.014, 11.891], [2.743, 12.812, 4.312], [0.984, 9.78, 11.429], [2.808, 7.139, 2.006], [4.674, 3.963, 4.107], [12.25, 5.687, 0.93], [6.182, 1.92, 8.834], [1.355, 8.367, 7.879], [11.461, 0.237, 3.995], [13.444, 13.869, 7.137], [2.987, 2.146, 3.97], [1.773, 10.813, 7.526], [5.356, 3.68, 1.766], [4.5, 0.36, 4.751], [3.075, 10.138, 12.795], [13.301, 8.45, 8.808], [2.55, 8.556, 10.051], [3.232, 3.121, 0.669], [4.968, 13.332, 11.894], [1.023, 0.056, 3.082]], "Ge": [[0.501, 8.061, 2.513], [7.145, 7.725, 8.79], [5.749, 10.903, 5.219], [1.977, 5.251, 0.672], [10.032, 10.843, 13.891], [13.679, 0.795, 4.929], [6.001, 13.847, 9.772], [12.128, 4.925, 9.407], [11.462, 12.914, 5.986], [1.918, 2.694, 6.123], [11.663, 12.66, 0.207], [0.843, 10.917, 1.397], [9.996, 6.87, 6.019], [8.062, 11.463, 11.621], [12.395, 1.584, 1.353], [12.011, 10.597, 8.209], [10.345, 8.779, 2.68], [11.854, 4.61, 12.909], [4.464, 3.332, 12.777], [3.499, 7.273, 12.022], [4.168, 12.14, 2.309], [4.495, 11.119, 11.039], [2.515, 14.085, 11.409], [3.78, 2.427, 8.931], [6.884, 2.874, 10.977], [8.312, 10.77, 5.515], [10.195, 1.935, 5.218], [8.202, 6.04, 0.95], [9.626, 4.927, 9.502], [11.066, 3.695, 1.916], [12.294, 1.337, 8.453], [2.743, 12.024, 0.231], [13.69, 0.316, 11.493], [4.013, 10.749, 8.622], [8.087, 4.141, 4.069], [9.263, 4.729, 12.786]], "Se": [[6.526, 9.767, 10.943], [14.123, 8.988, 0.376], [10.394, 8.589, 0.308], [6.29, 1.76, 13.013], [9.299, 2.879, 10.871], [13.914, 3.123, 5.389], [10.75, 4.175, 4.351], [12.538, 10.792, 5.806], [5.71, 5.965, 1.115], [1.476, 10.016, 3.547], [2.172, 0.043, 13.887], [5.31, 12.697, 7.796], [8.63, 3.614, 1.582], [11.599, 0.012, 10.274], [7.77, 11.691, 13.968], [2.789, 2.464, 11.166], [14.196, 4.634, 1.917], [1.533, 5.891, 12.663], [13.649, 3.09, 9.363], [12.808, 6.171, 11.299], [13.366, 12.458, 12.821], [10.256, 10.577, 11.509], [10.23, 2.185, 7.595], [7.892, 1.787, 4.848], [8.275, 13.451, 10.368]], "Te": [[2.258, 0.643, 7.752], [9.025, 12.894, 6.88], [12.426, 7.596, 3.855], [4.904, 6.042, 9.849], [9.687, 11.211, 3.242], [12.606, 6.412, 7.31], [5.475, 9.927, 2.742], [13.467, 2.508, 13.202], [13.152, 12.368, 2.475], [5.096, 8.878, 6.993], [3.002, 4.556, 7.624], [5.826, 14.152, 2.48], [9.073, 6.912, 11.087], [8.074, 5.276, 7.403], [9.391, 9.147, 7.391], [10.175, 0.494, 0.3], [8.306, 7.359, 3.454], [0.423, 11.671, 9.591], [3.188, 6.104, 4.372]]}}, "run_times": ["melt and quench on a learned NEP in LAMMPS, and an anneal on PET-MAD-S 1.6, 6 runs (100 atoms): 931 to 1,158 s each on 4 vCPUs (AMD EPYC).", "r²SCAN+rVV10 relaxation in VASP, 6 runs (100 atoms): 405 to 1,024 s each on 16 vCPUs (AMD EPYC, Intel Xeon).", "r²SCAN response to a field in VASP, 4 runs (100 atoms): 1,106 to 2,224 s each on 16 vCPUs (AMD EPYC, Intel Xeon).", "r²SCAN+rVV10 force constants in VASP, 4 runs (100 atoms): 644 to 873 s each on 16 vCPUs (AMD EPYC).", "r²SCAN+rVV10 elastic constants in VASP, 6 runs (100 atoms): 585 to 932 s each on 16 vCPUs (AMD EPYC, Intel Xeon).", "HSE06 levels in VASP, 4 runs (100 atoms): 173 to 251 s each on 16 vCPUs (AMD EPYC).", "r²SCAN optical spectrum in VASP, 4 runs (100 atoms): 419 to 766 s each on 16 vCPUs (AMD EPYC)."]}